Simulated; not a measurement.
{"material": "amorphous Si₇₉Ca₂₁ oxynitride with 18% N", "nominal_atomic_percent": {"Ca": 7.95, "N": 11.19, "O": 50.97, "Si": 29.9}, "how_its_cells_were_made": "The learned potential PET-MAD-S 1.6 cooled 6 melts of about 101 atoms (starting temperature 3900 to 4100 K) at 85 to 91 K/ps, with its pressure corrected to DFT's, to 45% of their starting temperature, and then to 300 K in a few ps. VASP, in r²SCAN+rVV10 without spin, then relaxed each glass's atoms and volume at 0 K. Springs kept the hot anions from pairing. So fast a quench leaves more disorder than a real glass has, and the composition may really crystallise or unmix.", "cells": 6, "density": {"method": "The volume that VASP's r²SCAN+rVV10 gave after the learned potential's quench.", "known_error": "It was 4% from the measured density (root mean square) in 45 oxide glasses and dense films.", "g_per_cm3": 2.56}, "thermal_conductivity": {"method": "Calculated by the harmonic theory of Allen and Feldman, in r²SCAN+rVV10 without spin, by our plane-wave PAW DFT code. That relaxed each cell's atoms again at its volume, to 0.003 eV/Å, and found its force constants by perturbation theory, at 500 eV and Γ. They were interpolated to 4×4×4 wavevectors, with the long-ranged forces of the Born charges. A mode's diffusivity sums its couplings to the others by the heat flux, and we gave that sum's delta function a Gaussian's standard deviation of 1.4 to 1.5 meV, which is four spacings of the lower half of the modes. The modes have Bose–Einstein statistics, and the structure is frozen at every temperature. Anharmonicity, the long free paths of sound waves, any electrons' heat and a film's interfaces are left out.", "known_error": "It usually reads low, and it failed its check on films. For about 55 bulk oxide glasses at room temperature, it gave a median 0.8 of the measured value, and 0.65 to 1.1 for eight in ten. About a quarter of those were measured as diffusivities, which we multiplied by our own heat capacities. For 19 oxide and nitride films the median was 0.8 too, but that range was 0.5 to 1.6, and it predicted the changes between one laboratory's films no better than assuming none. In–Zn and In–Ga–Zn oxides read 0.45 to 0.75, and no oxide of Hf or Zr could be checked. Other temperatures are nearly unchecked, and the cold values can be much lower still, as Si₃N₄'s was at 100 K.", "numerical_tests": "In tests on three to fourteen oxide cells each, other k-points, a higher cutoff or HSE06 moved the value at 300 K by under 2%. Twice the atoms moved Al₂O₃'s by 2%, and SiO₂'s by −1 ± 8%. VASP's force constants, with our own sum, agreed within 3% in two cells.", "at_300_k_w_per_m_k": 0.853, "its_standard_error_over_the_cells": 0.01, "by_cell_at_300_k_w_per_m_k": {"1": 0.828, "2": 0.88, "3": 0.857, "4": 0.879, "5": 0.796, "6": 0.876}, "thermal_diffusivity_at_300_k_mm2_per_s": 0.461, "by_temperature_w_per_m_k": {"100 K": 0.419, "150 K": 0.588, "200 K": 0.705, "250 K": 0.789, "300 K": 0.853, "400 K": 0.939, "500 K": 0.993, "600 K": 1.03}}, "minimum_thermal_conductivity": {"method": "Cahill and Pohl's formula, for comparison, with the speeds of sound from Voigt's averages of VASP's r²SCAN+rVV10 elastic constants. For those a learned potential proposed how the ions follow a strain.", "known_error": "For about 75 oxides and nitrides, the value at 300 K was a median 1.0 times the measured one, and 0.7 to 1.6 for eight in ten. Such cells' Young's moduli average about a fifth under the measured ones, so the speeds are probably a tenth low.", "longitudinal_and_transverse_speeds_km_per_s": [5.99, 3.48], "at_300_k_w_per_m_k": 1.1, "at_high_temperature_w_per_m_k": 1.3}, "thermodynamics": {"method": "Our harmonic sums over the same r²SCAN+rVV10 modes of our DFT code, at constant volume.", "known_error": "They weren't checked against measurements. They leave out anharmonicity, expansion, the glass transition and the configurational entropy.", "heat_capacity_j_per_g_k": {"100 K": 0.261, "150 K": 0.409, "200 K": 0.533, "250 K": 0.636, "300 K": 0.722, "400 K": 0.851, "500 K": 0.936, "600 K": 0.994}, "vibrational_entropy_at_300_k_j_per_k_and_mole_of_atoms": 14.7, "zero_point_energy_mev_per_atom": 98.2}, "vibrations": {"method": "Our sums over the same harmonic r²SCAN+rVV10 modes and Allen–Feldman diffusivities of our DFT code, with the cells pooled. A participation ratio is 1 where all atoms share a mode's energy equally.", "known_error": "They weren't checked against measurements. In four cells of various glasses, VASP's wavenumbers agreed within about 5 cm⁻¹ (root mean square). So small a cell describes the lowest band poorly, and overstates a localised mode's participation ratio.", "columns": ["per cent of the modes", "their mean diffusivity in mm²/s", "per cent of the conductivity at 300 K", "their mean participation ratio at Γ", "per cent of the infrared intensity at Γ, by the Born charges of every cell"], "by_wavenumber_per_cm": {"0 to 100": [5.5, 0.867, 16.7, 0.33, 0.5], "100 to 200": [13.2, 0.629, 27.9, 0.37, 2.0], "200 to 300": [13.1, 0.517, 21.2, 0.44, 2.7], "300 to 400": [13.0, 0.404, 14.7, 0.47, 4.9], "400 to 500": [11.6, 0.342, 9.7, 0.44, 9.2], "500 to 600": [6.1, 0.241, 3.1, 0.36, 3.6], "600 to 700": [5.3, 0.226, 2.0, 0.29, 3.8], "700 to 800": [6.6, 0.205, 1.8, 0.28, 6.3], "800 to 900": [5.8, 0.117, 0.7, 0.17, 11.4], "900 to 1000": [6.7, 0.159, 0.8, 0.16, 23.8], "1000 to 1100": [7.2, 0.226, 1.0, 0.18, 21.0], "1100 to 1200": [4.7, 0.237, 0.5, 0.14, 8.6], "1200 to 1300": [1.1, 0.14, 0.1, 0.05, 1.8], "1300 to 1400": [0.1, 0.03, 0.0, 0.02, 0.4]}}, "dielectric_response": {"method": "Perturbation theory in r²SCAN+rVV10 by our DFT code, on a shifted 2×2×2 mesh, with the ions' part from the harmonic modes at Γ. One soft mode can dominate that part in a cell, so these are medians over every cell.", "known_error": "These weren't themselves checked against measurements. In 356 oxide cells both constants were a median 2% above those of a method in VASP, whose static constant erred by about 25% against measured oxides. That one was 1.6 to 1.8 times too high for five of nine films with much La or Zr, and only 0.4 to 0.6 of the four highest measured constants, those of Nb₂O₅, SrTa₂O₆, LaLuO₃ and a bismuth borate.", "electronic_dielectric_constant": 2.62, "static_dielectric_constant": 6.65, "mean_born_charges_e": {"Ca": 2.36, "N": -2.04, "O": -1.74, "Si": 3.11}}, "run_times": ["r²SCAN+rVV10 relaxation, perturbation theory with a field and Allen–Feldman sums in our DFT code, 6 runs (95 to 103 atoms): 382 to 550 s each on 16 vCPUs (AMD EPYC)."]}